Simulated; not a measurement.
{"property": "core-level binding energies and their shifts (XPS)", "surface": "bare anatase TiO₂(101)", "species": "iPrOH (isopropanol), adsorbed whole. Its O is bonded to 1 Ti of the surface. It donates 1 hydrogen bond.", "structure_from": "r²SCAN+rVV10 in our DFT code relaxed it, after a search with a learned potential. It's the lowest structure found in which the adsorbate stays whole, and its reactions, which may lead lower, weren't searched for. In that functional it lies at -1.29 eV from the clean slab and the free adsorbate.", "series": ["Core levels after adsorption of water and the alcohols, ROH, on bare anatase TiO₂(101), changing the group R", "Core levels after adsorption of iPrOH on bare oxides, changing the oxide"], "slab": "The slab was cut from the bulk crystal, with 4 corrugated layers, of which the lowest is held. Its back is bare and relaxed. Here its cell has 97 O, 48 Ti, 3 C and 8 H in all, on 1.16 nm², which makes 0.86 of the added species per nm².", "definition": "A binding energy is the energy that takes one electron out of that atom's core shell, with the other electrons relaxed and the nuclei held, as in the main line of an X-ray photoelectron spectrum (XPS). It counts from the clean face's vacuum level, with the substrate's own lines held where they are on the clean face, as spectra are aligned in practice. A measured spectrum counts from the sample's Fermi level, and so lies several eV lower, so it's the distances between the lines here, the substrate's included, that compare with one. A shift is this line less the other, so that a positive one is a higher binding energy. Its initial-state part is the change in the depth of the shell's Kohn–Sham level without a hole, and its final-state part is the rest, which is negative where the hole is better screened. Satellites, multiplets and vibrations are left out.", "method": "Plane-wave PAW DFT in VASP 6.6.1, in r²SCAN, HSE06 and PBEsol, all on that one structure, with a cutoff of 450 eV, real-space projectors, Gaussian smearing of 0.05 eV, the Γ point, and the Coulomb kernel cut off across the vacuum. The PAW files are O, Ti_sv, C and H. Each energy is the difference of two self-consistent total energies, with and without the hole (ΔSCF). The hole is spherical and has no spin, and the rest of the core is frozen. The runs have no spin. The electron leaves the slab. Our own classical correction turns the thin slab, with a hole in every cell, into a thick solid with one hole. It treats the hole as a charge in a layered dielectric (after Komsa and Pasquarello, Phys. Rev. Lett. 110, 095505, 2013), whose permittivity is the slab's own answer to a field in r²SCAN. With a hole the bands' fillings are held, with few or no empty bands, so VASP's warnings of too few bands and of their order are expected. The energy is minimised until a step gains under 3 meV, or for at most 16 steps (twice, if those still gain over 30), in PBEsol from the ground state's orbitals, and then in each other functional from the last one's. That aims at the state which grows out of the ground state, though where the hole pulls an empty level down, electrons can drift into it. Charges are Bader's, from critic2, and count the hole's own. They're only a rough guide to a shift, since a hole makes its atom's basin swell, and the border between two atoms of one element moves easily. So a species' gain of Bader electrons overstates what the hole draws from the slab, most of all where its atom is bonded to the surface. A bond here is a distance within about 0.4 Å of the sum of two covalent radii.", "scale": "The calculation gives only differences, so each functional is made to match one measured line of each element, which no shift depends on: O 1s at 539.9 eV in H2O gas (as given by Ozaki et al., 2016); C 1s at 290.84 eV in CH4 gas (as given by Wang and Chong, 2025); Ti 2p3/2 at 453.8 eV from the Fermi level in titanium (as given by the X-Ray Data Booklet), with HSE06 made to match r²SCAN on TiCl4 gas instead. ", "known_errors": "Our lab check was on OH, water and small molecules on oxides, half of them on TiO₂. r²SCAN missed 14 measured shifts between two lines of one element in one sample by 0.30 eV on average, or 11% of their mean size (HSE06 by 0.31 eV and PBEsol by 0.29 eV), and by 1.1 at most, and had the right sign in 14 of the 14 of 0.2 eV or more. It missed 4 distances between lines of unlike elements by 0.34 eV on average, or 0.16% (HSE06 by 0.26 eV and PBEsol by 0.53 eV), and by 0.5 at most. That met our own marks. A transition metal's own line in a compound is less sure: r²SCAN missed 6 measured shifts of Ti, Cr, Fe and Co between gases by 0.45 eV on average, or 18% (HSE06 by 0.30 eV). The scale of Ti is set in a metallic crystal, and carries over to other materials less well. On such scales r²SCAN's binding energies of gases were off from measurements by -0.1 to +0.1 eV for Sn, -1.2 to -0.3 eV for Ti, -1.1 to -0.3 eV for Cr, +0.3 to +0.4 eV for Fe and +0.2 to +0.9 eV for Co (at most 0.3%), and no other element was tested. A distance between such a line and another element's has that error too, and shifts between like compounds should be surer. On the molecules by which we chose the PAW files, r²SCAN's shifts differed on average from those of all-electron PySCF, whose whole core relaxes, by 0.03 eV for O (2%; 8 molecules; 0.05 eV in the final-state part alone), 0.05 eV for C (1%; 10 molecules; 0.03 eV in the final-state part alone) and 0.09 eV for Ti (3%; 3 molecules; 0.10 eV in the final-state part alone). In tests on a few insulators and semiconductors, a line moved by 0.03 eV on average and 0.16 at most with the holes twice as far apart, at the same coverage (21 holes, in PBEsol); by 0.03 eV on average and 0.10 at most with a thicker slab (9 holes, in PBEsol); by 0.01 eV on average and 0.08 at most with a finer k-mesh (15 holes, in PBEsol); by 0.03 eV on average and 0.13 at most with a cutoff of 600 eV and exact projectors (9 holes, in r²SCAN). Between our thin slabs of one compound, the distance of the substrate's own lines from each other varies by up to about 0.4 eV (0.7 in SrTiO₃). No shift of a surface species from a free molecule was checked against measurements, and such a one also has the error of the face's vacuum level. The lines are for this coverage, and include the field of the species in the other cells. In three PBEsol tests outside metals, a quarter of the coverage moved a line by 0.14 to 0.37 eV, or 14 to 27% of the species' change to the vacuum level. A line also depends on its structure: bonds 0.02 Å shorter moved one molecule's Hf 4f by 0.22 eV.", "substrate": {"about": "Its own lines are of a hole on one atom near the clean slab's middle, which is only 6 Å under its outermost atoms, moved by their initial-state shifts to the mean of that element's atoms there.", "binding_energy_eV": {"Ti 2p3/2": {"r²SCAN": 463.4, "HSE06": 463.7, "PBEsol": 462.98}, "O 1s": {"r²SCAN": 535.58, "HSE06": 535.64, "PBEsol": 535.67}}, "electronic_permittivity_in_the_slab's_middle_in_r²SCAN": 5.3, "change_of_the_vacuum_level_from_the_clean_face's_in_r²SCAN_eV": -0.71}, "lines": [{"line": "O 1s", "atom": "O1", "which_is": "O in iPrOH, bonded to H and C, and to Ti of the surface", "atoms_like_it_with_itself": 1, "bond_lengths_ang": {"H": [0.97], "C": [1.46], "surface Ti": [2.2]}, "hydrogen_bonds": ["donated to O, 2.30 Å from the H"], "height_over_the_clean_face's_outermost_heavy_atom_ang": 1.2, "binding_energy_eV": {"r²SCAN": 538.65, "HSE06": 538.72, "PBEsol": 538.62}, "shifts": [{"from": "the substrate's own line", "eV": {"r²SCAN": 3.07, "HSE06": 3.07, "PBEsol": 2.95}, "initial-state_part_in_r²SCAN_eV": 1.16, "final-state_part_in_r²SCAN_eV": 1.91}, {"from": "free iPrOH's O bonded to H and C", "eV": {"r²SCAN": 0.16, "HSE06": 0.23, "PBEsol": 0.05}, "initial-state_part_in_r²SCAN_eV": 2.02, "final-state_part_in_r²SCAN_eV": -1.86}], "in_r²SCAN": {"bader_charge_without_and_with_the_hole_e": [-1.2, -0.76], "species'_gain_of_bader_electrons_with_the_hole": 0.15, "correction_for_the_hole's_images_already_included_eV": 3.54}}, {"line": "C 1s", "atom": "C2", "which_is": "C in iPrOH, bonded to H, O and 2 C", "atoms_like_it_with_itself": 1, "bond_lengths_ang": {"H": [1.09], "O": [1.46], "C": [1.51, 1.51]}, "height_over_the_clean_face's_outermost_heavy_atom_ang": 2.2, "binding_energy_eV": {"r²SCAN": 292.1, "HSE06": 292.22, "PBEsol": 292.07}, "shifts": [{"from": "free iPrOH's C bonded to H, O and 2 C", "eV": {"r²SCAN": -0.15, "HSE06": -0.08, "PBEsol": -0.24}, "initial-state_part_in_r²SCAN_eV": 1.13, "final-state_part_in_r²SCAN_eV": -1.28}], "in_r²SCAN": {"bader_charge_without_and_with_the_hole_e": [0.41, -0.59], "species'_gain_of_bader_electrons_with_the_hole": 0.11, "correction_for_the_hole's_images_already_included_eV": 3.69}}, {"line": "C 1s", "atom": "C3", "which_is": "C in iPrOH, bonded to 3 H and C", "atoms_like_it_with_itself": 2, "bond_lengths_ang": {"H": [1.09, 1.09, 1.09], "C": [1.51]}, "height_over_the_clean_face's_outermost_heavy_atom_ang": 2.7, "binding_energy_eV": {"r²SCAN": 290.31, "HSE06": 290.36, "PBEsol": 290.26}, "shifts": [{"from": "free iPrOH's C bonded to 3 H and C", "eV": {"r²SCAN": -0.25, "HSE06": -0.21, "PBEsol": -0.32}, "initial-state_part_in_r²SCAN_eV": 0.86, "final-state_part_in_r²SCAN_eV": -1.11}], "in_r²SCAN": {"bader_charge_without_and_with_the_hole_e": [0.04, -1.1], "species'_gain_of_bader_electrons_with_the_hole": 0.08, "range_of_the_like_atoms'_initial-state_shifts_from_this_one_eV": [0.0, 0.26], "correction_for_the_hole's_images_already_included_eV": 3.78}}, {"line": "Ti 2p3/2", "atom": "Ti4", "which_is": "surface Ti bonded to 5 O, and to O of the species", "atoms_like_it_with_itself": 1, "bond_lengths_ang": {"O": [1.82, 1.86, 1.97, 1.97, 2.07], "species O": [2.2]}, "height_over_the_clean_face's_outermost_heavy_atom_ang": -0.7, "binding_energy_eV": {"r²SCAN": 463.44, "HSE06": 463.73, "PBEsol": 463.02}, "shifts": [{"from": "the substrate's own line", "eV": {"r²SCAN": 0.04, "HSE06": 0.03, "PBEsol": 0.04}, "initial-state_part_in_r²SCAN_eV": -0.15, "final-state_part_in_r²SCAN_eV": 0.19}], "in_r²SCAN": {"bader_charge_without_and_with_the_hole_e": [2.31, 2.1], "correction_for_the_hole's_images_already_included_eV": 3.13}}], "agreement_of_the_functionals": {"shifts_whose_sign_they_agree_on": 2, "shifts_whose_sign_they_disagree_on": 0, "other_shifts_within_0.1_eV_of_zero_in_one_or_more": 3, "their_mean_span": "0.12 eV, or 16% of the shifts' mean size"}, "clean_face's_top_atoms'_binding_energies_in_r²SCAN_eV": ["O bonded to 2 Ti, 0.0 Å deep: 535.58", "Ti bonded to 5 O, 0.9 Å deep: 463.26", "O bonded to 3 Ti, 0.6 Å deep: 535.92", "Ti bonded to 6 O, 1.4 Å deep: 463.46", "O bonded to 3 Ti, 1.4 Å deep: 535.66", "O bonded to 3 Ti, 2.4 Å deep: 536.18"], "structure": {"about": "In Å, with z along the outward normal. The atoms with lines are numbered, and the rest of the species and the slab's nearest atoms follow.", "cell_ang": [[11.325, 0.0, 0.0], [0.0, 10.247, 0.0], [0.0, 0.0, 27.0]], "atoms": ["O1 0.00 0.00 0.00", "C2 -1.08 -0.17 0.98", "C3 -1.44 1.21 1.48", "Ti4 -0.09 1.05 -1.93", "C -0.59 -1.10 2.06", "H -0.58 1.69 1.95", "H -1.79 1.85 0.66", "H -2.25 1.13 2.21", "H -1.92 -0.62 0.45", "H -0.30 -2.07 1.64", "H 0.27 -0.67 2.58", "H -1.38 -1.27 2.79", "H 0.42 -0.86 -0.14", "O -0.10 2.70 -1.16", "O -0.09 2.02 -3.52", "O 1.82 0.56 -1.91", "O -2.00 0.56 -1.89", "O -0.09 -0.87 -2.71", "O 1.72 -2.41 -1.24", "O -1.94 -2.43 -1.24", "Ti -0.09 3.82 -2.61", "O -3.86 2.66 -1.21", "Ti 1.79 -1.26 -2.70", "Ti -1.97 -1.26 -2.68", "Ti -3.88 1.06 -2.10"]}, "run_times": ["the ground state of a slab in VASP, in PBEsol and then r²SCAN and then HSE06, with its answer to a field (156 atoms): 2,889 s on 16 vCPUs (Intel Xeon).", "a core hole of a slab in VASP, in PBEsol and then r²SCAN and then HSE06, 4 runs (156 atoms): 2,637 to 4,347 s each on 16 vCPUs (AMD EPYC, Intel Xeon)."]}